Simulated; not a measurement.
{"step": "Al(CH3)2Cl* → Al(CH3)2* + Cl*", "covered_by": "Cl*, 6 in the cell, or 6.6 a nm²", "face": "CoAl(110)", "about": "Part of a network of reactions for the thermal atomic layer deposition of CoAl on itself. The slab was cut from the crystal at rev-vdW-DF2's lattice (a = 2.839 Å), and is 6.2 Å thick, with its lowest 50% of atoms held and Al and Co outermost. It's the face that NiAl and RhAl have lowest in rev-vdW-DF2, and its surface energy is 5% above that of CoAl's own lowest, (210), at the middle of the film's range of chemical potentials. In rev-vdW-DF2's tests of this slab with Cl, CO and an adatom, a finer k-mesh than the energies' moved an energy of adsorption by up to 0.02 eV (0.8%), a wider cell (where the site was the same) by 0.006 eV (0.3%), and more held layers by 0.04 eV (1.9%), where the percentages are of those energies' mean size. The clean slab has no moment in rev-vdW-DF2, but r²SCAN+rVV10 has a magnetic state that is 41 meV an atom lower, which isn't used.", "method": "Plane-wave PAW DFT in our DFT code. rev-vdW-DF2 made the structures and vibrations, from starts that learned potentials proposed, and r²SCAN+rVV10, optB88-vdW and RPBE are single points on those structures. optB88-vdW is close kin to rev-vdW-DF2, so their agreement shows little. RPBE has no dispersion, so it binds large fragments too weakly, to the slab and to each other. A star marks what is adsorbed. Energies are electronic, with no zero-point energy unless they say so. PET-MAD ran with D3 dispersion. The slab is Al32Co32, with its lowest 32 atoms held, in a cell of 0.91 nm² by 25 Å, with a dipole correction. Its k-mesh is 2×2 shifted for structures and 3×3 shifted for energies, which are extrapolated from a Gaussian smearing of 0.2 eV. Each energy had a search for lower electronic states. rev-vdW-DF2's also tested for a magnet, and the other methods have spin only where it found one. In a bond or a structure the slab's atoms are marked (s) and the layer's (l), and z is from the slab's highest atom under the layer alone. Atoms count as bonded within 1.22 times the sum of their covalent radii plus 0.1 Å, and hollows of different stacking aren't told apart. Wavenumbers are with the slab held still, so by the reduced mass the stretch of a bond to one of its atoms is too low, by up to about half where that atom is much the lighter. The layer is held still too, so the stretch of a heavy atom's bond to one of its light atoms can be several times too low. The layer's copies are spectators, and whatever the equation names is added to them. Every structure has that same count, which stay whole on the slab but are arranged anew, and its energy is taken against the layer alone, as its own search arranged it, which needn't be the lowest way. What is added can squeeze the spectators into the rest of a small cell, which can cost more than on a wide face at this coverage. Only a metal atom that is added, bare or in a complex, may bond to spectators, and not if one of its ligands is their like. Any other bond to one counts as another species, and so as another step. Whether such a layer would form, or last at a process's temperature, isn't tested here. Each reactant and product is at its lowest found, in a cell of its own with the whole layer. But Al(CH3)2Cl* was sought by landing the free molecule, so a lower form may lie behind a barrier. A path may pass through such a form, and the values still count from the given one.", "the_layer_alone_in_rev-vdW-DF2": {"copies_by_their_bonds": {"Cl to 2 Al and 1 Co": 2, "Cl to 1 Al and 2 Co": 2, "Cl to 1 Al and 1 Co": 2}}, "search": "The learned potential PET-MAD began 18 scans and 40 guesses with the bonds half made, tried tops in 64 further arrangements of the spectators, and refined the lowest. DFT tried 2 of its lowest paths, and a lower one may exist. Moves between sites, of the spectators too, are taken to be faster than the step.", "known_errors": ["Against 15 barriers of small molecules on Ru, Rh, Ir and NiAl, derived from measurements (three are those of functionals that match molecular beams, one of them RPBE), the mean absolute error was 0.41 eV (46% of the mean size) in rev-vdW-DF2, 0.50 (55%) in r²SCAN+rVV10, 0.35 (39%) in optB88-vdW and 0.16 (18%) in RPBE. On average rev-vdW-DF2 put the 7 from the gas 0.56 eV (77%) too low, the 5 splittings on the surface 0.29 eV (31%) too low and the 3 recombinations 0.28 eV (22%) too high. In rev-vdW-DF2, 29 differences between them of over 0.2 eV (0.87 on average) were 58% off, and 86% had the right sign. So rev-vdW-DF2 missed our pass mark (0.2 eV and 25%, with differences under 50% off and 85% right in sign). RPBE met it. Trends between faces are barely tested. No measured case had a halogen, a precursor or a large ligand, or was on Mo or a silicide.", "In all 26 whole reactions that were checked against tabulated enthalpies (of metal halides, carbonyls and RuO₄), all four methods put the way from the gaseous precursor to the film too far uphill, by a mean 1.6 to 1.9 eV a molecule (47% to 57% of the mean size). Their spread doesn't show this error, and how it's shared among the steps is unknown.", "That check is of clean faces. Among spectators only two values were checked, water's binding among O on Ru and CO's barrier to burning among O on Rh (with 0.44 of a layer, against the measured 0.5), and the mean absolute error was 0.18 eV (20% of the mean size) in rev-vdW-DF2, 0.33 (37%) in r²SCAN+rVV10, 0.18 (21%) in optB88-vdW and 0.27 (30%) in RPBE. These are too few for a pass.", "A lower arrangement may exist. A fragment that is no step's reactant has seldom had such a start.", "Of 161 random states and tops on covered faces, a search twice as long from another seed found one lower by over 0.1 eV for 29 (18%), by 1.12 eV at most, and only a higher one for 25. It found one for 1 of the 2 that had none.", "In 14 random cases with no spin in the narrower cells, VASP's r²SCAN+rVV10 gave the saddles' heights over their two ends within 0.008 eV of this program's on average (1.0% of their mean size), and 0.04 eV at worst."], "outcome": "On the lowest proposed path DFT found no saddle, and its products relaxed straight back to the reactants. The path may rise further, so the barrier is a lower bound for it. The top is no stationary point: DFT relaxed it with its reacting coordinates held where PET-MAD's path was highest, and with springs on any other bond within the adsorbate that was about to part.", "top_above_the_reactants_eV": {"covered": {"rev-vdW-DF2": 0.45, "optB88-vdW": 0.44, "RPBE": 0.49}, "clean": {"rev-vdW-DF2": 0.0, "r²SCAN+rVV10": 0.0, "optB88-vdW": 0.0, "RPBE": 0.0}}, "top_above_the_free_molecule_eV": {"covered": {"rev-vdW-DF2": 0.15, "optB88-vdW": 0.12, "RPBE": 1.69, "signs": "agree"}, "clean": {"rev-vdW-DF2": -1.55, "r²SCAN+rVV10": -1.72, "optB88-vdW": -1.54, "RPBE": -0.54}}, "rates": {"about": "By transition-state theory, at kT/h over the highest in free energy of the top and the two sides, with no tunnelling, diffusion or count of equivalent paths. Where two fragments meet, a constant is per site, and is to be multiplied by both coverages. The adsorbate's atoms vibrate harmonically on a rigid slab, with imaginary modes and those under 50 cm⁻¹ raised to that, which understates the entropy of what is loosely bound. They leave out the layer's own vibrations and the entropy of its arrangements. The products apart have no energy here, so no rise to them is counted.", "°C": [200, 300, 400], "forward": {"rev-vdW-DF2_zero_point_change_to_the_top_eV": -0.03, "rev-vdW-DF2_prefactor_over_the_top_at_300_°C_per_s": "2.8e+12", "log10_rate_constant_per_s": {"rev-vdW-DF2": [7.9, 8.7, 9.3], "r²SCAN+rVV10": [6.5, 7.6, 8.3], "optB88-vdW": [8.1, 8.9, 9.4], "RPBE": [7.5, 8.4, 9.0], "range": [1.6, 1.3, 1.1], "range_without_RPBE": [1.6, 1.3, 1.1]}}, "from_the_gas": {"about": "Of an ideal gas that is trapped at every collision, and then either leaves or takes this step, on 15 sites a nm². It assumes a free way to where the path begins, which may be a ready hole in the layer, so the real chance may be orders of magnitude lower.", "collisions_per_site_and_s_at_10_Pa": [8400.0, 7600.0, 7000.0], "log10_chance_per_collision_if_the_way_in_is_free": {"rev-vdW-DF2": [-8.2, -7.8, -7.4], "r²SCAN+rVV10": [-7.6, -7.3, -7.0], "optB88-vdW": [-8.0, -7.6, -7.2], "RPBE": [-24.7, -21.4, -19.0], "range": [17.1, 14.1, 12.0], "range_without_RPBE": [0.6, 0.5, 0.4]}}}, "in_rev-vdW-DF2": {"apart": {"Al(CH3)2Cl*": "Al to 2 Al and 1 Co; Cl to 1 Co", "Cl*": "Cl to 1 Al and 2 Co"}, "along_the_path": {"before": {"eV_against_the_top_on_the_structures_mesh": -0.45, "parting_Al1–Cl10_Å": 2.39, "bonded": "Al to 2 Al and 1 Co; Cl to 1 Al"}, "top": {"eV_against_the_top_on_the_structures_mesh": 0.0, "parting_Al1–Cl10_Å": 3.4, "bonded": "Al to 2 Al and 1 Co; Cl to 1 Al and 1 Co"}}, "at_the_top": {"bonds_to_the_slab_Å": {"Al1–Co(s)": [2.38], "Al1–Al(s)": [2.98, 3.14], "Cl10–Al(s)": [2.27], "Cl10–Co(s)": [2.58]}, "own_bonds_Å": {"Al1–C2": 2.0, "Al1–C6": 1.97}, "bader_charge_e": -0.09, "bader_charges_e": {"Al1": 2.05, "C2": -0.72, "C6": -0.71, "Cl10": -0.73}, "work_function_eV": {"the_layer_alone": 5.31, "with_it": 5.26}, "moment_of_the_cell_μB": 0.02, "wavenumbers_cm-1": "60 84 101 119 138 141 151 176 180 193 247 256 548 568 574 632 641 700 1158 1174 1379 1381 1394 1400 2909 2929 2979 2985 2999 3023", "to_the_nearest_spectators_Å": ["H9–Cl(l) 2.84", "Cl10–Cl(l) 3.26", "Cl10–Cl(l) 3.26"], "structure_Å": "Al1 0.00 0.00 2.11; C2 0.67 -1.67 2.96; H3 -0.07 -1.95 3.73; H4 1.60 -1.37 3.49; H5 0.92 -2.59 2.41; C6 -0.48 1.30 3.51; H7 0.29 2.09 3.59; H8 -0.52 0.77 4.48; H9 -1.45 1.80 3.35; Cl10 3.33 0.68 1.96; Al(s) 2.28 0.37 -0.02; Al(s) 0.72 -1.93 -0.04; Co(s) -0.08 0.34 -0.24; Co(s) 4.84 0.34 -0.10; Cl(l) -1.19 4.16 1.78; Cl(l) 4.02 -2.50 1.75; Cl(l) 5.60 3.01 1.77"}}, "notes": ["Al(CH3)2* is bonded to a spectator, which the reactant and the top weren't allowed to be. So the two sides aren't alike, and no energy or rate is taken from the products.", "Al(CH3)2Cl* is bound differently on the clean face (Al to 2 Al and 2 Co; Cl to 1 Co), so the two faces' values are of unlike states.", "The clean face's top is no saddle.", "In RPBE the reactant lies above the free molecule at this structure, so barriers and rates from that state mean little there."], "doubts": ["The barrier to getting through the layer from the gas has no estimate here, and may be what limits this step.", "Some of these results are doubtful; see the notes after them."], "notes_on_the_results": {"doubts": ["Al(CH3)2Cl* has a moment, but r²SCAN+rVV10 would make the whole slab a magnet. So that method ran without spin, and its energy includes rev-vdW-DF2's change with spin, of -0.02 eV.", "In rev-vdW-DF2 2 of 6 starts of Al(CH3)2Cl* didn't stay as they were. The lowest of those bonded to a spectator, or changed or pushed off one, 0.20 eV below the given state, which may be short-lived.", "In rev-vdW-DF2 1 of 5 starts of Al(CH3)2Cl* on the clean face didn't stay as they were. The lowest of those became Al(CH3)Cl* + CH3*, 0.42 eV below the given state, which may be short-lived.", "On PET-MAD 31 of 112 starts of Al(CH3)2Cl* on the clean face broke up, so it may split as it lands. Its state is only the lowest that stayed whole.", "The top has a moment, but r²SCAN+rVV10 would make the whole slab a magnet. So that method ran without spin, and its energy includes rev-vdW-DF2's change with spin, of -0.12 eV.", "The top had the program's warning on its electronic state: changed order, lower energy magnetic state, uncompensated moments."]}, "run_times": ["a search for a fragment's layers with the learned potential PET-MAD (80 atoms): 1,915 s on 16 vCPUs (AMD EPYC).", "anneals by molecular dynamics, and relaxations with a learned potential, and not DFT (70 atoms): 101 s on one shared H100.", "relaxations with a learned potential, and not DFT (70 atoms): 1 s on one shared H100.", "rev-vdW-DF2 relaxation of a slab in our DFT code, 5 runs (70 atoms): 36 to 144 s each on 16 vCPUs (AMD EPYC, Intel Xeon).", "rev-vdW-DF2 single point on a slab in our DFT code, with a search for lower electronic states, 7 runs (70 to 80 atoms): 26 to 2,067 s each on 16 vCPUs (AMD EPYC, Intel Xeon).", "a search for a fragment's poses with the learned potential PET-MAD (74 atoms): 1,308 s on 16 vCPUs (AMD EPYC).", "a search for a step's saddles with the learned potential PET-MAD, 2 runs (74 to 80 atoms): 759 to 1,664 s each on 16 vCPUs (AMD EPYC, Intel Xeon).", "a search for a fragment's poses among spectators with the learned potential PET-MAD (80 atoms): 403 s on 16 vCPUs (AMD EPYC).", "rev-vdW-DF2 search for a saddle and its ends in our DFT code, with the learned potential PET-MAD choosing the steps, 2 runs (80 atoms): 891 to 6,236 s each on 16 vCPUs (AMD EPYC, Intel Xeon).", "r²SCAN+rVV10 single point on a slab in our DFT code, with a search for lower electronic states, 3 runs (70 to 80 atoms): 130 to 320 s each on 16 vCPUs (AMD EPYC, Intel Xeon).", "optB88-vdW single point on a slab in our DFT code, with a search for lower electronic states, 3 runs (70 to 80 atoms): 34 to 2,209 s each on 16 vCPUs (AMD EPYC, Intel Xeon).", "RPBE single point on a slab in our DFT code, with a search for lower electronic states, 3 runs (70 to 80 atoms): 25 to 1,066 s each on 16 vCPUs (AMD EPYC, Intel Xeon).", "rev-vdW-DF2 force constants of an adsorbate by finite differences in our DFT code, 4 runs (80 atoms): 292 to 1,005 s each on 16 vCPUs (AMD EPYC, Intel Xeon)."]}